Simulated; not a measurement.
{"material": "amorphous Si₈₁Sr₁₉ oxynitride with 38% N", "nominal_atomic_percent": {"N": 22.93, "O": 37.41, "Si": 32.13, "Sr": 7.54}, "how_its_cells_were_made": "The learned potential PET-MAD-S 1.6 cooled 6 melts of about 98 atoms (starting temperature 3800 to 4400 K) at 83 to 97 K/ps, with its pressure corrected to DFT's, to 45% of their starting temperature, and then to 300 K in a few ps. VASP, in r²SCAN+rVV10 without spin, then relaxed each glass's atoms and volume at 0 K. Springs kept the hot anions from pairing. So fast a quench leaves more disorder than a real glass has, and the composition may really crystallise or unmix.", "cell": "Number 2 of 6. One cell's values scatter about the glass's.", "atoms_in_the_cell": {"N": 24, "O": 38, "Si": 33, "Sr": 8}, "structure": {"method": "A learned potential's quench, last relaxed in r²SCAN+rVV10 by our DFT code.", "cubic_cell_side_angstrom": 11.284, "positions_angstrom": {"N": [[6.1, 7.15, 1.12], [1.88, 2.19, 5.44], [10.12, 5.5, 7.39], [2.82, 10.81, 5.36], [4.12, 1.57, 7.08], [10.35, 6.68, 4.87], [5.91, 0.16, 10.91], [10.92, 9.98, 1.84], [0.52, 3.07, 7.85], [5.03, 8.87, 10.07], [8.92, 3.55, 8.3], [1.22, 6.22, 0.27], [8.81, 10.8, 6.87], [8.26, 0.99, 9.31], [10.38, 10.11, 8.96], [9.74, 8.26, 11.0], [6.18, 2.36, 9.04], [2.2, 6.08, 8.89], [5.47, 5.95, 10.27], [7.11, 1.63, 6.79], [8.8, 1.59, 4.69], [10.31, 7.73, 2.5], [0.72, 8.97, 4.55], [6.11, 10.88, 8.19]], "O": [[11.04, 2.66, 3.46], [1.77, 8.19, 2.18], [9.9, 3.54, 0.58], [6.15, 8.7, 3.46], [1.29, 6.99, 6.45], [4.4, 1.35, 1.64], [8.4, 3.23, 2.66], [3.48, 1.35, 10.35], [2.01, 1.47, 2.83], [9.66, 1.09, 2.03], [3.48, 7.79, 0.24], [0.33, 0.87, 0.15], [3.29, 6.13, 2.23], [3.82, 6.89, 6.78], [8.91, 4.47, 5.51], [7.7, 4.87, 0.58], [7.02, 5.19, 7.11], [7.95, 6.71, 3.06], [3.59, 10.41, 0.52], [6.99, 10.82, 4.9], [7.74, 9.68, 9.5], [2.16, 3.86, 10.55], [10.52, 8.53, 6.83], [9.26, 10.79, 0.12], [8.06, 8.99, 1.75], [0.31, 0.26, 4.3], [5.26, 4.5, 1.35], [5.1, 5.14, 3.93], [3.3, 3.56, 2.64], [2.19, 9.48, 9.69], [0.42, 10.75, 6.73], [8.55, 8.67, 4.6], [7.4, 2.32, 0.34], [4.28, 1.66, 4.3], [6.17, 8.53, 6.0], [0.4, 4.37, 5.39], [2.6, 4.54, 6.71], [11.11, 4.93, 9.78]], "Si": [[3.39, 9.29, 10.67], [9.38, 9.69, 10.2], [7.01, 7.89, 2.32], [7.79, 2.32, 8.27], [10.37, 5.22, 5.7], [4.29, 0.59, 0.2], [10.63, 4.13, 8.4], [8.02, 0.57, 5.66], [1.34, 3.49, 6.44], [3.33, 1.14, 5.65], [2.5, 6.12, 7.26], [6.19, 5.48, 0.47], [0.95, 1.72, 4.08], [9.65, 8.88, 1.31], [4.28, 4.88, 2.62], [0.12, 7.79, 5.66], [6.92, 1.45, 10.36], [1.49, 5.25, 10.16], [7.01, 9.2, 4.83], [8.39, 3.4, 1.02], [5.61, 1.22, 7.69], [5.12, 7.42, 11.01], [3.57, 1.97, 2.88], [6.04, 10.2, 9.76], [10.5, 0.15, 1.02], [8.54, 4.78, 7.15], [2.31, 6.96, 1.24], [10.32, 10.1, 7.3], [9.46, 2.07, 3.3], [9.25, 7.41, 3.8], [0.38, 8.8, 2.82], [7.86, 10.97, 8.27], [1.18, 10.54, 5.26]], "Sr": [[0.4, 7.86, 9.15], [3.93, 3.62, 9.03], [0.94, 2.99, 1.06], [1.3, 0.66, 9.2], [10.02, 5.94, 0.54], [5.87, 7.11, 7.86], [6.71, 3.57, 4.75], [3.91, 8.37, 4.9]]}}, "density": {"method": "The volume that VASP's r²SCAN+rVV10 gave after the learned potential's quench.", "known_error": "It was 4% from the measured density (root mean square) in 45 oxide glasses and dense films.", "g_per_cm3": 2.97}, "thermal_conductivity": {"method": "Calculated by the harmonic theory of Allen and Feldman, in r²SCAN+rVV10 without spin, by our plane-wave PAW DFT code. That relaxed the cell's atoms again at its volume, to 0.003 eV/Å, and found its force constants by perturbation theory, at 500 eV and Γ. They were interpolated to 4×4×4 wavevectors, with the long-ranged forces of the Born charges. A mode's diffusivity sums its couplings to the others by the heat flux, and we gave that sum's delta function a Gaussian's standard deviation of 1.5 meV, which is four spacings of the lower half of the modes. The modes have Bose–Einstein statistics, and the structure is frozen at every temperature. Anharmonicity, the long free paths of sound waves, any electrons' heat and a film's interfaces are left out.", "known_error": "It usually reads low, and it failed its check on films. For about 55 bulk oxide glasses at room temperature, it gave a median 0.8 of the measured value, and 0.65 to 1.1 for eight in ten. About a quarter of those were measured as diffusivities, which we multiplied by our own heat capacities. For 19 oxide and nitride films the median was 0.8 too, but that range was 0.5 to 1.6, and it predicted the changes between one laboratory's films no better than assuming none. In–Zn and In–Ga–Zn oxides read 0.45 to 0.75, and no oxide of Hf or Zr could be checked. Other temperatures are nearly unchecked, and the cold values can be much lower still, as Si₃N₄'s was at 100 K.", "at_300_k_w_per_m_k": 0.782, "along_x_y_and_z_at_300_k_w_per_m_k": [0.732, 0.79, 0.824], "by_temperature_w_per_m_k": {"100 K": 0.363, "150 K": 0.519, "200 K": 0.632, "250 K": 0.717, "300 K": 0.782, "400 K": 0.871, "500 K": 0.927, "600 K": 0.964}}, "dielectric_response": {"method": "Perturbation theory in r²SCAN+rVV10 by our DFT code, on a shifted 2×2×2 mesh, with the ions' part from the harmonic modes at Γ. One soft mode can dominate that part in a cell.", "known_error": "These weren't themselves checked against measurements. In 356 oxide cells both constants were a median 2% above those of a method in VASP, whose static constant erred by about 25% against measured oxides. That one was 1.6 to 1.8 times too high for five of nine films with much La or Zr, and only 0.4 to 0.6 of the four highest measured constants, those of Nb₂O₅, SrTa₂O₆, LaLuO₃ and a bismuth borate.", "electronic_dielectric_constant": 2.89, "static_dielectric_constant": 7.32, "mean_born_charges_e": {"N": -2.13, "O": -1.83, "Si": 3.06, "Sr": 2.47}}, "run_times": ["r²SCAN+rVV10 relaxation, perturbation theory with a field and Allen–Feldman sums in our DFT code (103 atoms): 442 s on 16 vCPUs (AMD EPYC)."]}